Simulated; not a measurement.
{"formula": "MgSb2Te4", "space_group": "R-3m", "property": "electric field gradients and quadrupole couplings", "method": {"name": "r²SCAN+rVV10", "program": "dft", "known_error": "In our tests on 74 crystals, 83 quadrupole couplings of various elements lay typically 10% from the measured ones, and within 25% four times in five, though small ones can be far off."}, "notes": ["The gradients are for atoms at rest. Vzz is the tensor's principal value of largest size. A coupling is the size of eQVzz/h, for the isotope's tabulated quadrupole moment Q (Stone, IAEA, INDC(NDS)-0833, 2021). A site's number counts its element's sites in the structure's order.", "Spin–orbit coupling is left out, which can move the gradients at and beside Sb and Te. In our tests it moved some heavy elements' by next to nothing, and Bi's in Bi₂Se₃ by over half.", "The remaining notes are on the crystal's structure and ground state.", "The ground state's two gaps alone don't show whether spin–orbit coupling has inverted the bands.", "Without spin–orbit coupling, a narrow gap in r²SCAN+rVV10 of a compound of Sb, Te, Hg or Tl can be too wide as well as too narrow.", "With spin–orbit coupling a gap in r²SCAN+rVV10 is usually too narrow, unless the bands are inverted, so it needn't be nearer the real one than the gap without."], "values": {"sites": {"Mg": {"Vzz_1e21_V_per_m2": 0.016, "asymmetry": 0.0, "isotope": "25Mg", "quadrupole_coupling_size_MHz": 0.077, "highest_NQR_line_MHz": 0.023}, "Sb": {"Vzz_1e21_V_per_m2": 0.53, "asymmetry": 0.0, "Vzz_axis": "along c", "isotope": "121Sb", "quadrupole_coupling_size_MHz": 7.0, "highest_NQR_line_MHz": 2.1}, "Te1": {"Vzz_1e21_V_per_m2": -6.16, "asymmetry": 0.0}, "Te2": {"Vzz_1e21_V_per_m2": 9.27, "asymmetry": 0.0}}}, "structure": {"cell": {"a": 4.28, "c": 41.26}, "sites": [["Mg", "3a", 0, 0, 0], ["Sb", "6c", 0, 0, 0.4224], ["Te", "6c", 0, 0, 0.1295], ["Te", "6c", 0, 0, 0.2936]], "relaxed_in": "r²SCAN+rVV10", "starting_structure": "a calculated one from the Alexandria database"}, "ground_state": {"method": "r²SCAN+rVV10", "program": "dft", "energy_above_hull_meV_per_atom": 14, "magnetic_order": "none"}, "notes_on_the_results": {"notes": ["By Löwdin's projections, Sb's p orbital along the axis of Vzz holds 0.90 electrons, and the two across it 0.90 each on average. These counts move charge from anions to cations, so they compare only between sites with like neighbours, and to about 0.03 electron. In our tests an imbalance of under 0.2 electron followed the gradient poorly."]}, "run_times": {"this_property": ["r²SCAN+rVV10 single point with electric field gradients (7 atoms, 196 k-points): 14 s on 4 vCPUs (AMD EPYC).", "r²SCAN+rVV10 single point (7 atoms, 196 k-points): 15 s on 4 vCPUs (AMD EPYC).", "Together these used 1.9 vCPU-minutes."]}}